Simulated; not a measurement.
{"formula": "GaAl3As4", "space_group": "P-43m", "property": "barrier to an ion's migration", "of": {"ion": "Al", "charge": 3, "mechanism": "interstitial", "path": "the easiest"}, "method": {"name": "HSE06 in a supercell, on paths from nudged elastic bands in the learned potential PET-MAD", "program": "The DFT code, with UPET 0.3.1 and ASE 3.30 for the paths", "known_error": "In our tests on 21 barriers of charged defects in insulators, nearly all of them vacancies, HSE06 missed the measured one by 0.16 eV on average and was too low in 17, where r²SCAN missed by 0.13 eV; none of those had a charge of over 2, for which supercells err more."}, "notes": ["The barrier is the least energy, above the lowest form of one isolated interstitial, at which the hops that were found join into an endless path. The energy to make the interstitial, its binding to other defects, and zero-point motion are left out.", "The supercell has 64 atoms and repeats every 11.4 Å, with the crystal's lattice held. The interstitial is made by adding Al³⁺, against a uniform background charge, so no polaron goes with it. A real interstitial may take a lower charge than that. The lattice is r²SCAN's, and HSE06's own could give another barrier. The potential has no notion of charge, so its own energies may be those of another charge.", "The potential's own values, the hops' lengths and the size corrections come from structures that the learned potential PET-MAD relaxed and DFT didn't. The potential was trained on r²SCAN, and has no notion of charge.", "Each energy has its own size correction, for the strain between the defect and its periodic copies, which the potential finds in a cell of 256 atoms.", "HSE06 samples the supercell's whole zone with one special k-point.", "The search follows a limited number of forms and hops, and can miss a lower path.", "Fixed settings of the search for hops, unless a run says otherwise: BFGS relaxes the defect's forms to 0.015 eV/Å or for 150 steps, whichever comes first. A band starts with 5 to 9 images between its ends, and has springs of 1 eV/Å² and the improved tangent. FIRE moves it to 0.3 eV/Å or for 25 steps, and then, with its top image climbing and looser limits for the others, to 0.04 eV/Å or for 80 steps. A band that passes a resting place is split there. A top image that hasn't settled is then moved on its own, by BFGS. A hop is given up if its ends relax to other places, if over 0.12 eV/Å is left on its top image, or if an atom jumps over 2.2 Å between images. In a larger cell BFGS relaxes each form and saddle to 0.01 eV/Å or for 110 steps, with a saddle kept from moving along its band. Any band still running 120 minutes into the search is stopped, and so is any relaxation at 180 minutes.", "Fixed settings of DFT's correction of a hop: it takes up to 10 quasi-Newton steps, which start from the potential's force constants and move no atom over 0.2 Å. They end once the next is predicted to change the energy by under 0.02 eV, or 0.06 after the last that is allowed, and that change is added. A saddle whose first forces reach 0.15 eV/Å (rms) is also tested by a step off it, if any step is left. HSE06 takes its own such steps after the semilocal functional's, from that one's geometry and force constants wherever it has settled the cell.", "The remaining notes are on the crystal's structure and ground state.", "The gap in r²SCAN is typically 20 to 30% too narrow, by our tests."], "structure": {"cell": {"a": 5.677}, "sites": [["Ga", "1a", 0, 0, 0], ["Al", "3c", 0, 0.5, 0.5], ["As", "4e", 0.2504, 0.2504, 0.2504]], "relaxed_in": "r²SCAN", "starting_structure": "an ordered model of a disordered alloy, made by putting other elements into a structure from the Materials Project or the Crystallography Open Database and relaxing it with the learned potential PET-OMat"}, "values": {"barrier_eV": 1.15, "path_crosses_the_crystal": "in all three directions", "hops_calculated_in_DFT": [{"between": "form B and form C", "length_Å": 2.42, "direction": "along ⟨111⟩", "saddle_above_the_lowest_form_eV": 1.15}], "neighbours_of_the_moving_ion": {"at_the_limiting_saddle": "3 As at 2.44 Å, 1 Ga at 2.61 Å and 2 Al at 2.66 Å", "nearest_other_atom_there": "Al at 3.44 Å", "nearest_As_there_had_they_not_moved": "2.39 to 2.45 Å"}, "size_correction_in_the_barrier_eV": -0.01, "by_the_learned_potential_alone": {"barrier_eV": 1.05, "energies_along_the_limiting_hop_without_size_correction_eV": [0.19, 0.42, 0.9, 1.06, 0.82, 0.43, 0.31], "limiting_hop_bows_by_Å": 0.0}}, "ground_state": {"method": "r²SCAN", "program": "dft", "energy_above_hull_meV_per_atom": 3, "magnetic_order": "none"}, "notes_on_the_results": {"notes": ["As the potential relaxes it, without DFT, the interstitial can rest in several forms. Form A is at (0.50, 0.50, 0.50), with 4 As at 2.49 Å and 6 Al at 2.94 Å. Form B, which is 0.17 eV higher, is at (0.00, 0.00, 0.50), with 4 As at 2.48 Å, 4 Al at 2.95 Å and 2 Ga at 2.99 Å. Form C, which is 0.39 eV higher, is at (0.24, 0.24, 0.76), with 1 Ga at 2.59 Å and 3 Al at 2.64 Å.", "For comparison, r²SCAN by the DFT code puts the limiting saddle 1.14 eV above the same form of the interstitial, with the same correction for the cell's size, where HSE06 has 1.15.", "On the interstitial and the saddle as r²SCAN had relaxed them, HSE06 found forces of 0.07 and 0.04 eV/Å (rms), so small that the gain from relaxing was only estimated.", "In the supercell the potential has 1.06 eV for the saddle that limits its own easiest path, and on the same structures, with no atom moved, a second potential, PET-OMat, has 1.11 eV."]}, "run_times": {"this_property": ["HSE06 single point, 3 runs: from 8 s (8 atoms, 32 k-points) to 57 s (65 atoms, 1 k-point, charged cell) on 16 vCPUs (AMD EPYC), summing to 1.9 min.", "r²SCAN single point, 7 runs: from 4 s (8 atoms, 32 k-points) to 31 s (65 atoms, 1 k-point, charged cell) on 4 vCPUs (AMD EPYC), summing to 2.5 min.", "The learned potential PET-MAD, relaxations and nudged elastic bands for an interstitial's hops (65 atoms, at least 2 paths, minima and saddles relaxed again with 257 atoms): 70 s on 16 vCPUs (Intel Xeon).", "The learned potential PET-MAD, finite-difference Hessian to precondition DFT's steps, 2 runs (65 atoms): 46 to 49 s each on 4 vCPUs (AMD EPYC).", "Together these used 65 vCPU-minutes."]}}